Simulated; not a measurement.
{"formula": "At2Br", "space_group": "C2", "property": "spin–orbit splittings at the band edges", "method": {"name": "r²SCAN with spin–orbit coupling", "program": "dft", "known_error": "In our tests on 11 semiconductors with no atom heavier than tellurium, r²SCAN's split-off energies were typically 5% under the measured ones (in Carrier and Wei, arXiv:cond-mat/0403409), while its gaps are usually too narrow, and its spin splittings have had only one test against measurement (Sakano et al., arXiv:1205.3005)."}, "notes": ["The bands, and so the gap, were made self-consistent with spin–orbit coupling, with no atom moved.", "Coordinates of k are in the reciprocal axes of the conventional cell.", "The remaining notes are on the crystal's structure and ground state.", "Nearly all the compounds of At from which the hull is built are copies of like elements' compounds, so a missing competing phase is likelier than usual.", "Spin–orbit coupling, left out unless a result names it, is strong in At. In our r²SCAN tests it raised four astatides' formation energies by 0.2 eV per At atom, lowered KAtF₄'s by as much, and narrowed the astatides' gaps by up to 0.9 eV.", "The ground state's two gaps alone don't show whether spin–orbit coupling has inverted the bands.", "With spin–orbit coupling a gap in r²SCAN+rVV10 is usually too narrow, unless the bands are inverted, so it needn't be nearer the real one than the gap without."], "caution": "Some of these results are doubtful; see the notes after them.", "values": {"r²SCAN_gap_without_the_coupling_eV": 0.97, "r²SCAN_gap_with_the_coupling_eV": 0.61, "valence_top_at": "near k = (0.08, 0, −0.35)", "conduction_bottom_at": "near k = (0.74, 0, 0.04)", "valence_spin_splitting_meV": 27, "valence_spin_splitting_coefficient_α_eV_Å": 0.2, "conduction_spin_splitting_meV": 190}, "structure": {"cell": {"a": 7.494, "b": 4.667, "c": 14.335, "beta": 95.23}, "sites": [["At", "2a", 0, 0, 0], ["At", "2b", 0, 0.3287, 0.5], ["At", "4c", 0.0613, 0.6204, 0.1717], ["Br", "4c", 0.1732, 0.2878, 0.337]], "relaxed_in": "r²SCAN+rVV10", "starting_structure": "a guess, made by putting other elements into another crystal's structure, with its cell estimated from like compounds, by learned potentials and a fit to DFT's volumes"}, "ground_state": {"method": "r²SCAN+rVV10", "program": "dft", "energy_above_hull_meV_per_atom": 9, "magnetic_order": "none"}, "notes_on_the_results": {"notes": ["In so narrow a gap the coupling may have inverted the bands, which this calculation doesn't check.", "r²SCAN's gap with the coupling, 0.61 eV, is well under HSE06's with spin–orbit coupling, 1.05, which can make the spin splittings many times too large.", "Without the coupling, neither edge is a threefold level that lies clear of the other bands, so no split-off energy is given.", "Spins at the valence edge: the band's two branches lie 27 meV apart. The edge lies 0.099 Å⁻¹ from the zone-boundary point k = (0, 0, 0.5), where time reversal makes them meet, and 8.7 meV higher than the band there. Near that point they part by 2αk, with a linear coefficient α of 0.20 eV Å along [0 1 0], 0.16 along [2 0 1], and 0.06 at right angles to both. The spins keep mostly to one axis, along [3 0 −2]. Their component along it makes up 94% of their squared length, with each direction of k weighted by its splitting squared. But the spin–orbit field that splits the branches keeps less to one axis than the spins do, since they follow it more fully along some axes than along others. The field's share, which is the largest α² over the sum of α² along α's three principal axes, is 58%, and counts as the overall share. Rashba's pattern makes up 48% of the spins' squared length, with the same weights.", "Spins at the conduction edge: the band's two branches lie 185 meV apart, with their spins roughly along [3 0 1]. The edge is a valley away from the k-points at which time reversal makes them meet, so it has no linear coefficient. Of such points the band comes nearest to the edge at the zone-boundary point k = (1, 0, 0), 46 meV higher, near which its branches part by 2αk, with α of 1.06 eV Å along [1 0 2], 0.37 roughly along [1 0 0], and next to nothing at right angles to both.", "The remaining notes are on the crystal's structure and ground state.", "The crystal's relaxation moved far from the starting structure.", "At its size, the gap in r²SCAN+rVV10 is typically 20 to 40% too narrow, by our tests, and can be under half the real one."]}, "run_times": {"this_property": ["r²SCAN single point, 2 runs (6 atoms): 18 s (42 k-points) and 57 s (192 k-points) on 4 vCPUs (Intel Xeon).", "r²SCAN single point with band energies, 3 runs (6 atoms, 42 k-points): from 21 s (bands at 17 k-points) to 98 s (bands at 102 k-points) on 4 vCPUs (Intel Xeon), summing to 2.5 min.", "r²SCAN+SOC single point with band energies (6 atoms, 42 k-points, with a search for the band edges over many further k-points): 5.6 min on 16 vCPUs (Intel Xeon).", "Together these used 1.7 vCPU-hours."]}}